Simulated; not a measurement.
{"formula": "SmBiW2O9", "space_group": "Pnma", "property": "the band gap in the modified Becke–Johnson potential, a semilocal stand-in for a hybrid", "method": {"name": "the mBJ potential, starting from the crystal as relaxed in r²SCAN", "program": "VASP 6.6.1", "run_in": "mBJ", "in_general": "Tran and Blaha's potential (2009) is made for gaps. It is self-consistent on the ground state's structure and magnetic order, without spin–orbit coupling. In our tests against measured gaps, it erred by 0.2 eV without bias for 29 common s–p semiconductors, where r²SCAN was 0.55 too low. mBJ averaged 0.7 too low for wide-gap insulators, 0.4 for empty d shells and 1.3 for copper(I). Open d shells can be far off. VASP gives the potential and its levels, and our own scripts find the band edges.", "caveats": ["The authors of mBJ fitted its two parameters to the measured band gaps of 23 solids, and this crystal may have been among them.", "Our PAW files hold the 4f electrons of Sm in the core, as those of a trivalent ion, so its 4f moments and levels are left out unless a method treats that shell by name."]}, "values": {"band_gap_in_mBJ_in_eV": 4.04, "excess_of_the_least_direct_gap_over_the_band_gap_in_mBJ_in_eV": 0.16}, "structure": {"cell": {"a": 32.444, "b": 5.67, "c": 4.005}, "sites": [["Sm", "4c", 0.167, 0.25, 0.2313], ["Bi", "4c", 0.0273, 0.25, 0.8032], ["W", "4c", 0.2938, 0.25, 0.2962], ["W", "4c", 0.422, 0.25, 0.7955], ["O", "4c", 0.24, 0.25, 0.2226], ["O", "4c", 0.2978, 0.25, 0.7402], ["O", "4c", 0.4277, 0.25, 0.2397], ["O", "8d", 0.0284, 0.5228, 0.2332], ["O", "8d", 0.1114, 0.5041, 0.2325], ["O", "8d", 0.1789, 0.0237, 0.7271]], "relaxed_in": "r²SCAN", "starting_structure": "a measured one from the Crystallography Open Database"}, "notes_on_the_results": {"notes": ["Band gap in mBJ, by VASP, on the structure that r²SCAN gave: 4.04 eV, indirect, from a point near k = (0, 0.28, 0.5) to Γ. The least direct gap is 4.21 eV, at a point near k = (0, 0.21, 0). Here k is in the reciprocal axes of the conventional cell.", "The potential's strength c, which follows from the cell's mean of |∇ρ|/ρ, is 1.43. Becke and Johnson's own potential has c = 1.", "Band gap in r²SCAN itself, by our DFT code in the ground state: 3.50 eV, indirect, from a point near k = (0.35, 0.35, 0.5) to Γ."]}, "run_times": {"this_calculation": ["VASP, mBJ ground state and band-edge search, with its SCF unconverged (52 atoms, 20 k-points): 77 min on 16 vCPUs (AMD EPYC).", "VASP, mBJ ground state and band-edge search (52 atoms, 20 k-points): 56 min on 16 vCPUs (AMD EPYC).", "Together these used 35 vCPU-hours."]}}